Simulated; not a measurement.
{"formula": "C2H4O6P2Sn2", "space_group": "P2_1/c", "property": "band gap under pressure", "method": {"name": "r²SCAN+rVV10, from cells of slightly less and more volume with the shape and atoms relaxed, at 0 K", "program": "dft", "known_error": "In our tests of r²SCAN on nine mostly stiff crystals without moments, the gap's dE/d ln V was on average 1.0 eV from the measured one and its dE/dP 7 meV per GPa, though a soft crystal's error per GPa can be many times that."}, "notes": ["The slopes leave out spin–orbit coupling, which can change them.", "The remaining notes are on the crystal's structure and ground state.", "The gap in r²SCAN+rVV10 is typically 20 to 30% too narrow, by our tests."], "caution": "Some of these results are doubtful; see the notes after them.", "values": {"gap_slope_with_pressure_meV_per_GPa": -44.8, "gap_slope_with_log_volume_eV": 0.94, "least_direct_gap_slope_with_log_volume_eV": 1.22, "hydrostatic_bulk_modulus_GPa": 21.0}, "structure": {"cell": {"a": 4.614, "b": 13.357, "c": 6.411, "beta": 99.71}, "sites": [["Sn", "4e", 0.1124, 0.1537, 0.0206], ["H", "4e", 0.1988, 0.5126, 0.8564], ["H", "4e", 0.4719, 0.0725, 0.683], ["C", "4e", 0.4104, 0.5415, 0.9372], ["P", "4e", 0.3242, 0.6435, 0.1], ["O", "4e", 0.1157, 0.7114, 0.9512], ["O", "4e", 0.1873, 0.5972, 0.2789], ["O", "4e", 0.3898, 0.2005, 0.3096]], "relaxed_in": "r²SCAN+rVV10", "starting_structure": "a measured one from the Crystallography Open Database"}, "ground_state": {"method": "r²SCAN+rVV10", "program": "dft", "energy_above_hull_meV_per_atom": 9, "band_gap_eV": 4.0, "band_gap_with_spin_orbit_eV": 3.98, "magnetic_order": "none"}, "notes_on_the_results": {"notes": ["With 2% less and more volume (steps of 0.02 in ln V), and the shape and atoms relaxed, the pressure changes by +0.45 and −0.39 GPa, which is a bulk modulus of 21.0 GPa. Each 1% of volume changes a by 0.13%, b by 0.27% and c by 0.64%, and the angles too.", "The r²SCAN+rVV10 gap changes by −23 meV when squeezed and by +15 meV when stretched, so dE/d ln V is 0.94 eV and dE/dP is −44.8 meV per GPa. The two sides differ, so that slope is rough.", "The least direct gap changes by −25 meV when squeezed and by +24 meV when stretched, so its dE/d ln V is 1.22 eV and its dE/dP is −58.2 meV per GPa.", "A slope of under 1 eV in the volume is within the method's error, so even its sign is unsure."]}, "run_times": {"this_property": ["r²SCAN+rVV10 relaxation in a fixed cell, 9 runs (32 atoms, 96 k-points): from 16 s (1 step) to 52 s (7 steps) on 16 vCPUs (AMD EPYC), summing to 5.0 min.", "r²SCAN+rVV10 single point with band energies, 3 runs (32 atoms, 24 k-points, bands at 36 k-points): 11 to 13 s each on 16 vCPUs (AMD EPYC), summing to 36 s.", "Together these used 90 vCPU-minutes."]}}